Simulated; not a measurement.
{"formula": "PbAs2O6", "space_group": "P-31m", "property": "dielectric response", "method": {"name": "r²SCAN perturbation theory, at 0 K", "program": "dft", "known_error": "In our tests of r²SCAN on salts of Pb or Bi, without spin–orbit coupling, the static permittivity was typically 17% from the measured one and up to 68% (12 crystals), and no electronic permittivity under 10 was compared with a measurement."}, "notes": ["The indices and the reflectance, at normal incidence, hold well below the gap and above the vibrations, and the polarisability is by Clausius and Mossotti's relation. A single permittivity is a mean over directions, and the single index and the reflectance follow from the mean electronic permittivity. The principal indices are listed lowest first, and the birefringence is their spread.", "Tensors have x along a and y in the plane of a and b, and a Born tensor is that of the atom at its site's listed position, with a row for each direction of the field.", "The listed frequencies are harmonic, at Γ and transverse, with each degenerate set given once. Stability away from Γ wasn't calculated.", "The remaining notes are on the crystal's structure and ground state.", "The gap in r²SCAN is typically 20 to 30% too narrow, by our tests.", "With spin–orbit coupling a gap in r²SCAN is usually too narrow, so it needn't be nearer the real one than the gap without."], "caution": "Some of these results are doubtful; see the notes after them.", "structure": {"cell": {"a": 4.889, "c": 5.528}, "sites": [["Pb", "1a", 0, 0, 0], ["As", "2d", "1/3", "2/3", 0.5], ["O", "6k", 0.3841, 0, 0.3127]], "relaxed_in": "r²SCAN", "starting_structure": "a calculated one from the Materials Project"}, "values": {"static_permittivity": 18.5, "electronic_permittivity": 4.12, "ionic_permittivity": 14.4, "refractive_index": 2.03, "principal_refractive_indices": [2.029, 2.029, 2.03], "birefringence": 0.001, "reflectance_below_the_gap": 0.115, "electronic_polarisability_Å3_per_formula_unit": 13.9, "static_permittivity_tensor": [[14.7, 0, 0], [0, 14.7, 0], [0, 0, 26.2]], "electronic_permittivity_tensor": [[4.12, 0, 0], [0, 4.12, 0], [0, 0, 4.12]], "born_charges_e": [{"site": "Pb", "mean": 3.59, "tensor": [[2.96, 0, 0], [0, 2.96, 0], [0, 0, 4.86]]}, {"site": "As", "mean": 4.46, "tensor": [[4.96, 0, 0], [0, 4.96, 0], [0, 0, 3.46]]}, {"site": "O", "mean": -2.08, "tensor": [[-1.92, 0, -0.8], [0, -2.37, 0], [-0.72, 0, -1.96]]}], "infrared_active_frequencies_cm-1": [82, 83, 294, 344, 496, 565, 620], "permittivity_that_each_adds": [3.44, 6.58, 0.15, 1.45, 2.07, 0.1, 0.62], "other_optical_frequencies_cm-1": [206, 252, 350, 401, 502, 638, 695, 733, 743], "highest_polar_longitudinal_frequency_cm-1": 756}, "measured": ["Measured: refractive index 2.2 (mean index, visible light).", "Measured: refractive index 2.2 (at 589 nm)."], "ground_state": {"method": "r²SCAN", "program": "dft", "energy_above_hull_meV_per_atom": 0, "magnetic_order": "none"}, "notes_on_the_results": {"notes": ["The k-mesh may be coarse for the vibrations. It wasn't refined further, since a small error in their forces would change the static permittivity by under 4%.", "Of the 14.4 that the ions add to the mean permittivity, 6.58 comes from the vibration at 83 cm⁻¹ (kinetic energy 53% Pb, 27% O and 20% As), 3.44 from that at 82 cm⁻¹ (54% Pb, 27% As and 18% O) and 2.07 from that at 496 cm⁻¹ (80% O and 20% As). The polar vibrations' mean frequency, weighted by what each adds and taken over inverse squares, is 99 cm⁻¹.", "The lowest optical vibration's kinetic energy is 54% Pb, 27% As and 18% O, and the highest one's 98% O.", "The structure's symmetry forbids piezoelectricity."]}, "run_times": {"this_property": ["r²SCAN DFPT Γ-point phonons, permittivity and Born charges with their ground state (9 atoms, 81 k-points, further k-points of its own for the field's response): 8 s on 16 vCPUs (AMD EPYC)."]}}